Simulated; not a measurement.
{"formula": "Cs3Sb2Br3Cl6", "space_group": "P-3m1", "property": "electric field gradients and quadrupole couplings", "method": {"name": "r²SCAN+rVV10", "program": "dft", "known_error": "In our tests on 74 crystals, 83 quadrupole couplings of various elements lay typically 10% from the measured ones, and within 25% four times in five, though small ones can be far off."}, "notes": ["The gradients are for atoms at rest. Vzz is the tensor's principal value of largest size. A coupling is the size of eQVzz/h, for the isotope's tabulated quadrupole moment Q (Stone, IAEA, INDC(NDS)-0833, 2021). A site's number counts its element's sites in the structure's order.", "Spin–orbit coupling is left out, which can move the gradients at and beside Sb. In our tests it moved some heavy elements' by next to nothing, and Bi's in Bi₂Se₃ by over half.", "The remaining notes are on the crystal's structure and ground state.", "The gap of a halide in r²SCAN+rVV10 is typically 25 to 35% too narrow, by our tests.", "With spin–orbit coupling a gap in r²SCAN+rVV10 is usually too narrow, so it needn't be nearer the real one than the gap without."], "values": {"sites": {"Cs1": {"Vzz_1e21_V_per_m2": 2.65, "asymmetry": 0.0, "isotope": "133Cs", "quadrupole_coupling_size_MHz": 0.22, "highest_NQR_line_MHz": 0.047}, "Cs2": {"Vzz_1e21_V_per_m2": -1.2, "asymmetry": 0.0, "isotope": "133Cs", "quadrupole_coupling_size_MHz": 0.1, "highest_NQR_line_MHz": 0.021}, "Sb": {"Vzz_1e21_V_per_m2": -5.47, "asymmetry": 0.0, "isotope": "121Sb", "quadrupole_coupling_size_MHz": 71.9, "highest_NQR_line_MHz": 21.6}, "Br": {"Vzz_1e21_V_per_m2": 25.2, "asymmetry": 0.07, "isotope": "79Br", "quadrupole_coupling_size_MHz": 188, "highest_NQR_line_MHz": 94.1}, "Cl": {"Vzz_1e21_V_per_m2": 13.6, "asymmetry": 0.01, "Vzz_axis": "towards a neighbouring Sb", "isotope": "35Cl", "quadrupole_coupling_size_MHz": 26.8, "highest_NQR_line_MHz": 13.4}}}, "structure": {"cell": {"a": 7.662, "c": 9.451}, "sites": [["Cs", "1a", 0, 0, 0], ["Cs", "2d", "1/3", "2/3", 0.3359], ["Sb", "2d", "1/3", "2/3", 0.7989], ["Br", "3e", 0.5, 0, 0], ["Cl", "6i", 0.1743, 0.8257, 0.6553]], "relaxed_in": "r²SCAN+rVV10", "starting_structure": "a calculated one, made by putting other elements into a structure from the Materials Project or the Crystallography Open Database and relaxing it with the learned potential PET-OMat"}, "ground_state": {"method": "r²SCAN+rVV10", "program": "dft", "energy_above_hull_meV_per_atom": 13, "magnetic_order": "none"}, "notes_on_the_results": {"notes": ["Among the atoms of Cl, Vzz lies along 3 different directions.", "By Löwdin's projections, Cl's p orbital along the axis of Vzz holds 1.63 electrons, and the two across it 1.89 each on average. These counts move charge from anions to cations, so they compare only between sites with like neighbours, and to about 0.03 electron. In our tests such counts followed large changes of a gradient, but not always those of about 10%."]}, "run_times": {"this_property": ["r²SCAN+rVV10 single point with electric field gradients (14 atoms, 100 k-points): 38 s on 4 vCPUs (Intel Xeon).", "r²SCAN+rVV10 single point (14 atoms, 100 k-points): 24 s on 4 vCPUs (Intel Xeon).", "Together these used 4.1 vCPU-minutes."]}}